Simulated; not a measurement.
{"formula": "Mg8RhPd2", "space_group": "C2/m", "property": "relaxed structure and formation energy", "method": {"name": "r²SCAN", "program": "dft", "known_error": "On alloys and other crystals with few anions or none in our tests, it missed measured formation enthalpies by 0.05 eV per atom and volumes by 1.5% on average. Its competing phases and elements may have used any of our builds. Put on one zero, their energies agreed within 0.13 meV per atom in nine of ten, but about one magnetic run in fifty ended in another state."}, "notes": ["A learned potential took the relaxation's first steps, and DFT finished it. No distortion of lower symmetry was looked for, except any that an order of spins or orbitals brings, so the crystal may be unstable against one.", "The hull is built from a list of measured and predicted phases of these elements, in the same method. Most of those were relaxed by a learned potential and then loosely by DFT, which in a few left the potential's cell as it was.", "In our tests the cohesive energies of 22 transition metals missed by 0.4 eV per atom on average, and a compound carries its elements' errors in proportion.", "The states at the Fermi level are averaged over about 0.1 eV.", "A label such as Mg1 counts that element's sites, in the structure's order.", "The formation energy is relative to hcp Mg, fcc Rh and fcc Pd (ferromagnetic in r²SCAN, unlike the real metal; the moments lower that metal by about 10 meV per Pd atom).", "Our list of phases has no other structure of this formula, so none was compared."], "values": {"formation_energy_eV_per_atom": -0.391, "energy_above_hull_meV_per_atom": 32, "cohesive_energy_eV_per_atom": 2.87, "band_gap_eV": 0.0, "states_at_fermi_level_per_eV_per_atom": 0.36, "unenhanced_sommerfeld_coefficient_mJ_per_K2_per_mol_of_atoms": 0.85, "density_g_per_cm3": 4.22, "volume_Å3_per_atom": 18.26, "magnetic_order": "none", "dimensions_of_bonding": 3, "is_polar": false, "nearest_neighbours_Å": {"Mg–Rh": 2.64, "Mg–Pd": 2.69}, "neighbours": {"Mg1": "1 Rh at 2.70 Å, 3 Pd (2 at 2.75 and 1 at 3.26 Å) and 6 Mg at 2.92 to 3.09 Å", "Mg2": "1 Rh at 2.64 Å, 3 Pd (1 at 2.69 and 2 at 2.89 Å) and 8 Mg at 2.93 to 3.27 Å", "Mg3": "3 Pd (1 at 2.72 and 2 at 2.90 Å) and 8 Mg at 2.92 to 3.09 Å", "Mg4": "1 Pd at 2.75 Å, 2 Rh at 2.80 Å and 8 Mg at 2.96 to 3.33 Å", "Rh": "8 Mg (2 at 2.64, 2 at 2.70 and 4 at 2.80 Å) [distorted cube]", "Pd": "10 Mg (9 at 2.69 to 2.90 and 1 at 3.26 Å)"}, "shortest_distances_of_other_pairs_Å": {"Pd–Pd": 3.99}, "lowest_mixture_of_other_formulas": [{"formula": "Mg5Pd2", "space_group": "P6_3/mmc", "share_of_atoms": 0.636, "formation_energy_eV_per_atom": -0.468, "structure_is_from": "the Materials Project"}, {"formula": "Mg2Rh", "space_group": "I4/mmm", "share_of_atoms": 0.209, "formation_energy_eV_per_atom": -0.429, "structure_is_from": "the Materials Project"}, {"formula": "Mg44Rh7", "space_group": "F-43m", "share_of_atoms": 0.154, "formation_energy_eV_per_atom": -0.228, "structure_is_from": "the Materials Project"}], "energy_above_that_mixture_meV_per_atom": 32}, "structure": {"cell": {"a": 14.791, "b": 4.508, "c": 6.466, "beta": 111.27}, "sites": [["Mg", "4i", 0.1097, 0, 0.4374], ["Mg", "4i", 0.1642, 0, 0.9248], ["Mg", "4i", 0.3235, 0, 0.7576], ["Mg", "4i", 0.4745, 0, 0.2306], ["Rh", "2a", 0, 0, 0], ["Pd", "4i", 0.3079, 0, 0.3254]], "relaxed_in": "r²SCAN", "before_relaxation": {"source": "a calculated one from the Alexandria database", "space_group": "C2/m", "cell": {"a": 15.028, "b": 4.501, "c": 6.548, "beta": 111.95}, "sites": [["Mg", "4i", 0.1089, 0, 0.4367], ["Mg", "4i", 0.1641, 0, 0.9252], ["Mg", "4i", 0.3217, 0, 0.7545], ["Mg", "4i", 0.4755, 0, 0.2287], ["Rh", "2a", 0, 0, 0], ["Pd", "4i", 0.3105, 0, 0.3251]]}}, "notes_on_the_results": {"notes": ["No lower state came from starting with parallel or opposed spins."]}, "run_times": {"relaxation_and_ground_state": ["The learned potential PET-MAD, first guess at the structure, which DFT may not use (11 atoms): 12 s on 4 vCPUs (Intel Xeon).", "r²SCAN single point, 5 runs (11 atoms): from 10 s (200 k-points, light settings) to 17 s (48 k-points, spin-polarised) on 4 vCPUs (AMD EPYC), summing to 65 s.", "r²SCAN single point, 7 runs: from 10 s (11 atoms, 160 k-points, spin-polarised, light settings) to 28 s (22 atoms, 120 k-points, spin-polarised, light settings) on 16 vCPUs (AMD EPYC), summing to 1.9 min.", "r²SCAN relaxation, 2 runs (11 atoms): 17 s (192 k-points, 5 steps) and 20 s (480 k-points, 7 steps) on 16 vCPUs (AMD EPYC).", "r²SCAN single point with band energies (11 atoms, 243 k-points, bands at 296 k-points): 14 s on 16 vCPUs (AMD EPYC).", "Together these used 49 vCPU-minutes."]}}